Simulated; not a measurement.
{"formula": "MgBeB14", "space_group": "Imma", "property": "band gap", "method": {"name": "HSE06, without phonons or spin–orbit coupling, but for the values that name the coupling", "program": "dft", "known_error": "In our tests on 150 semiconductors to which it gave 1 to 4 eV, HSE06 missed the measured gap by 0.3 eV on average, and was up to about 1 eV too narrow in ionic ones."}, "notes": ["HSE06's band edges were sought on its k-mesh, at points where the ground state's bands lie at or near their edges, and where its own levels pointed to a narrower gap. So a place that symmetry doesn't fix is usually taken from those bands, and is only rough.", "Coordinates of k are in the reciprocal axes of the conventional cell."], "values": {"band_gap_eV": 1.63, "gap_type": "indirect", "valence_top_at": "near k = (0, 0, 0.53)", "conduction_bottom_at": "near k = (0.31, 0, 0.03)", "least_direct_gap_eV": 2.19, "least_direct_gap_at": "near k = (0.39, 0, 0.53)", "band_gap_with_spin_orbit_eV": 1.63}, "structure": {"cell": {"a": 5.766, "b": 10.166, "c": 8.097}, "sites": [["Mg", "4e", 0, 0.25, 0.6353], ["Be", "4c", 0.25, 0.25, 0.25], ["B", "8h", 0, 0.0882, 0.1718], ["B", "8h", 0, 0.156, 0.3708], ["B", "8h", 0, 0.1665, 0.9722], ["B", "16j", 0.1599, 0.0632, 0.8381], ["B", "16j", 0.2476, 0.0812, 0.4532]], "relaxed_in": "r²SCAN", "starting_structure": "a calculated one from the Alexandria database"}, "ground_state": {"method": "r²SCAN", "program": "dft", "energy_above_hull_meV_per_atom": 0, "band_gap_eV": 1.19, "magnetic_order": "none"}, "notes_on_the_results": {"notes": ["Spin–orbit coupling doesn't change the gap in r²SCAN on this structure, and so is taken not to change HSE06's."]}, "run_times": {"this_property": ["HSE06 single point with band energies (32 atoms, 75 k-points, bands at 7 k-points): 29 s on 16 vCPUs (Intel Xeon).", "r²SCAN+SOC single point with band energies (32 atoms, 45 k-points, with a search for the band edges over many further k-points): 15 s on 16 vCPUs (Intel Xeon).", "Together these used 12 vCPU-minutes.", "Of these, the runs added for a study of the band edges with spin–orbit coupling (methods run: r²SCAN+SOC) used 4.0 vCPU-minutes.", "A calculation may also rest on runs that weren't added for it."]}}